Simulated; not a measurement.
{"formula": "Sr2YCu2FeO7", "space_group": "Ima2", "property": "surface energy and band edges", "of": {"face": "(1 0 0)", "terminations": ["Cu, with 2 O at 0.19 Å beneath it as cut", "Sr, with O at 0.56 Å beneath it as cut"]}, "method": {"name": "r²SCAN+U (U = 2.5 eV on Fe) on a slab", "program": "dft"}, "notes": ["The cut breaks 27.3 Sr–O (2.75 to 2.80 Å) and 6.8 Cu–O (2.38 Å) bonds per nm², for the two new faces together.", "The slab's two sides differ, so its energy and stress are their means, and any pair of numbers is in the order of the terminations.", "With a U, the d or f electrons at a face may have several states, and no other was sought.", "The slab is bare and stoichiometric. A learned potential (PET-OMat) chose its cut.", "The remaining notes are on the crystal's structure and ground state.", "r²SCAN binds monovalent Cu in oxides too weakly against divalent Cu and the metal, by about 0.1 eV for each Cu atom in our test against measurement. So it makes Cu₂O unstable against CuO and Cu, though the real one is stable.", "r²SCAN+U can choose the wrong magnetic order, or give one to a crystal that really has none."], "caution": "Some of these results are doubtful; see the notes after them.", "values": {"mean_surface_energy_J_per_m2": null, "ionisation_energy_eV": null, "electron_affinity_eV": null}, "structure": {"cell": {"a": 22.99, "b": 5.452, "c": 5.377}, "sites": [["Sr", "8c", 0.1499, 0.0134, 0], ["Y", "4a", 0, 0, 0.0032], ["Cu", "8c", 0.0713, 0.5004, 0.0035], ["Fe", "4b", 0.25, 0.5669, 0.9555], ["O", "4b", 0.25, 0.6138, 0.6028], ["O", "8c", 0.0615, 0.2471, 0.251], ["O", "8c", 0.0644, 0.748, 0.2558], ["O", "8c", 0.1743, 0.0394, 0.5213]], "relaxed_in": "r²SCAN+U (U = 2.5 eV on Fe)", "starting_structure": "a calculated one from the Materials Project", "slab": {"atoms": 52, "thickness_A": 23.0, "surface_cell": {"a": 5.38, "b": 5.45, "gamma": 90.0}}}, "ground_state": {"method": "r²SCAN+U", "program": "dft", "energy_above_hull_meV_per_atom": 7, "magnetic_order": "antiferromagnetic"}, "notes_on_the_results": {"notes": ["As cut, the slab seems to have an electric field inside, from a polar cut or from charge that passes between its sides, and it wasn't relaxed. Another termination of this face needn't have one. Such a field tilts a slab's levels, and makes its energy depend on its thickness. So its figures are unreliable, and none is given as a value.", "The remaining notes are on the crystal's structure and ground state.", "Learned potentials relaxed some other structures of this formula and put them higher, and DFT didn't calculate them, so one may still be lower.", "The crystal has moments on Cu, which has no U, and in our tests on such compounds the gap in r²SCAN+U was typically a third of HSE06's."], "on_the_method": {"known_error": "None applies, since it gives no value."}}, "run_times": {"this_property": ["The learned potential PET-OMat, first guess at the structure, which DFT may not use (26 atoms): 6 s on 4 vCPUs (AMD EPYC).", "The learned potential PET-OMat, screening and relaxations of candidate slabs, 9 runs: from 10 s (at most 96 atoms) to 5.7 min (at most 200 atoms, 8 faces) on 16 vCPUs, summing to 18 min.", "r²SCAN+U single point, 28 runs (spin-polarised): from 29 s (26 atoms, 88 k-points) to 37 min (104 atoms, 32 k-points, cell with vacuum) on 16 vCPUs, summing to 5.0 h.", "r²SCAN+U single point, 7 runs (spin-polarised, cell with vacuum): from 19 min (130 atoms, 40 k-points) to 31 min (156 atoms, 32 k-points) on 32 vCPUs (Intel Xeon), summing to 2.9 h.", "r²SCAN+U relaxation in a fixed cell, 6 runs (spin-polarised, cell with vacuum): from 2.7 min (104 atoms, 6 k-points, 6 steps) to 22 min (78 atoms, 21 k-points, 5 steps) on 16 vCPUs, summing to 61 min.", "r²SCAN+U relaxation in a fixed cell, 3 runs (spin-polarised, cell with vacuum): from 13 min (130 atoms, 21 k-points, 6 steps) to 21 min (156 atoms, 15 k-points, 5 steps) on 32 vCPUs (Intel Xeon), summing to 54 min.", "HSE06 single point with band energies (26 atoms, 25 k-points, bands at 6 k-points, spin-polarised): 1.9 min on 16 vCPUs (AMD EPYC).", "r²SCAN+U single point with band energies (26 atoms, 25 k-points, bands at 1 k-point, spin-polarised): 94 s on 4 vCPUs (Intel Xeon).", "r²SCAN+U single point with band energies (156 atoms, 32 k-points, bands at 17 k-points, spin-polarised, cell with vacuum): 54 min on 32 vCPUs (Intel Xeon).", "r²SCAN+U single point with band energies (26 atoms, 64 k-points, bands at 1 k-point, spin-polarised): 41 s on 16 vCPUs (Intel Xeon).", "HSE06 single point (78 atoms, 8 k-points, spin-polarised, cell with vacuum): 45 min on 16 vCPUs (Intel Xeon).", "HSE06 single point, 2 runs (spin-polarised, cell with vacuum): 14 min (78 atoms, 8 k-points) and 32 min (104 atoms, 6 k-points) on 32 vCPUs (Intel Xeon).", "Together these used 290 vCPU-hours.", "These runs were for 7 cuts of its faces together."]}}